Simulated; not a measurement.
{"formula": "Zr4PdZn", "space_group": "I422", "property": "plasma frequency and Fermi velocity", "method": {"name": "r²SCAN", "program": "The DFT code and BoltzTraP2 26.3.1", "known_error": "In our tests on 28 metals, its plasma frequencies missed the measured ones by 13% in the median and were mostly too high, most of all in the magnets Fe and FeSn, at 1.7 and 2.6 times the measured."}, "notes": ["BoltzTraP2 interpolated the bands from 1060 irreducible k-points. The sums over the Fermi surface are at 300 K, without spin–orbit coupling. The plasma frequency is Drude's, unscreened. All electrons are taken to have one mean free path λ, which isn't calculated. Correlations that make electrons heavier are left out."], "values": {"plasma_frequency_eV": 3.18, "rms_fermi_velocity_1e5_m_per_s": 2.86, "resistivity_times_mean_free_path_1e-16_ohm_m2": 15.0, "lowest_plasma_frequency_eV": 2.88, "highest_plasma_frequency_eV": 3.7, "resistivity_times_mean_free_path_along_best_axis_1e-16_ohm_m2": 11.9, "resistivity_times_mean_free_path_along_worst_axis_1e-16_ohm_m2": 17.3}, "structure": {"cell": {"a": 6.762, "c": 5.266}, "sites": [["Zr", "8j", 0.1561, 0.6561, 0.25], ["Pd", "2a", 0, 0, 0], ["Zn", "2b", 0, 0, 0.5]], "relaxed_in": "r²SCAN", "starting_structure": "a calculated one, made by putting other elements into a structure from the Materials Project or the Crystallography Open Database and relaxing it with the learned potential PET-OMat"}, "ground_state": {"method": "r²SCAN", "program": "dft", "energy_above_hull_meV_per_atom": 25, "magnetic_order": "none"}, "notes_on_the_results": {"notes": ["The plasma frequency is 2.88 eV in the ab plane and 3.70 along c, with a root mean square of 3.18. On their own k-mesh, these sums have 0.95 states per eV and atom at the Fermi level.", "The resistivity times λ is 17.3 × 10⁻¹⁶ Ω m² in the ab plane and 11.9 along c, with a harmonic mean of 15.0.", "The remaining notes are on the crystal's structure and ground state.", "The crystal lies 25 meV per atom above another structure of this formula, one built by analogy with a form of Ti₄PdZn, in space group P4/mmm."]}, "run_times": {"this_property": ["r²SCAN single point with band energies, 2 runs (6 atoms, 360 k-points): 16 s (bands at 75 k-points) and 19 s (bands at 196 k-points) on 4 vCPUs.", "r²SCAN single point with band energies, 5 runs (6 atoms, 360 k-points): from 10 s (bands at 320 k-points) to 56 s (bands at 434 k-points) on 16 vCPUs, summing to 2.0 min.", "BoltzTraP2, band interpolation and Boltzmann transport, 4 runs (6 atoms): from 4 s (7 bands, 75 irreducible k-points) to 11 s (8 bands, 1,060 irreducible k-points) on 4 vCPUs (Intel Xeon), summing to 25 s.", "Together these used 35 vCPU-minutes."]}}